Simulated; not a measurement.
{"material": "amorphous Fe₄₅Co₂₈Al₁₅Zr₁₂", "nominal_atomic_percent": {"Al": 15.0, "Co": 28.0, "Fe": 45.0, "Zr": 12.0}, "how_its_cells_were_made": "The learned potential PET-OMat-S 1.0 cooled 4 melts of about 100 atoms (starting temperature 1900 to 2200 K) at 21 to 24 K/ps, with its pressure corrected to DFT's, to 45% of their starting temperature, and then to 300 K in a few ps. VASP, in r²SCAN at one k-point, with collinear spin from a ferromagnetic start, then relaxed each glass's atoms and volume at 0 K. So fast a quench leaves more disorder than a real glass has, and the composition may really crystallise or unmix.", "cell": "Number 1 of 3. One cell's values scatter about the glass's.", "atoms_in_the_cell": {"Al": 15, "Co": 29, "Fe": 46, "Zr": 12}, "structure": {"method": "A learned potential's quench, relaxed in r²SCAN by VASP.", "cubic_cell_side_angstrom": 11.049, "positions_angstrom": {"Al": [[0.85, 5.29, 9.84], [1.75, 2.0, 7.96], [9.14, 7.12, 5.84], [1.81, 0.29, 4.9], [8.52, 0.17, 2.69], [8.66, 4.46, 2.63], [7.66, 1.2, 5.15], [2.56, 9.1, 8.31], [4.48, 3.13, 3.71], [4.8, 5.07, 5.64], [2.79, 8.19, 3.16], [1.88, 1.22, 0.92], [9.32, 8.49, 9.61], [3.48, 4.61, 10.33], [4.37, 10.47, 4.62]], "Co": [[7.47, 5.17, 6.51], [8.19, 6.93, 8.07], [8.99, 10.88, 9.55], [8.12, 0.5, 7.37], [0.21, 9.85, 9.14], [7.32, 3.19, 0.22], [8.15, 5.52, 0.61], [2.72, 6.79, 9.35], [7.47, 8.12, 4.5], [2.12, 6.38, 0.77], [5.21, 1.74, 5.63], [7.98, 4.45, 9.02], [10.7, 3.36, 8.59], [6.58, 9.85, 3.36], [9.23, 7.62, 0.82], [5.82, 3.03, 9.44], [0.51, 8.18, 1.98], [4.73, 9.37, 6.98], [5.56, 9.18, 0.0], [6.3, 4.39, 2.34], [5.87, 1.04, 3.51], [9.69, 6.61, 3.36], [3.62, 0.94, 2.81], [7.51, 2.29, 2.4], [4.49, 6.94, 0.12], [6.35, 0.26, 1.35], [8.82, 10.0, 4.91], [0.36, 7.6, 10.55], [7.11, 7.2, 10.21]], "Fe": [[10.89, 1.31, 10.2], [5.74, 0.84, 7.71], [7.01, 3.48, 4.56], [9.55, 6.04, 9.78], [4.94, 7.89, 4.58], [9.14, 8.83, 2.82], [10.89, 0.01, 3.33], [7.0, 5.91, 4.31], [9.53, 9.55, 7.19], [1.62, 2.21, 3.29], [9.25, 4.68, 4.98], [1.28, 6.21, 3.07], [9.93, 5.14, 7.33], [2.69, 9.03, 5.77], [4.66, 9.45, 2.17], [8.88, 2.89, 6.69], [4.1, 0.11, 0.55], [6.35, 0.7, 10.14], [8.35, 2.14, 9.1], [10.76, 5.87, 1.24], [1.76, 4.0, 1.49], [3.8, 1.73, 9.63], [1.64, 2.94, 10.25], [6.59, 3.1, 7.12], [4.22, 2.96, 7.63], [2.61, 6.66, 5.08], [4.39, 10.45, 9.29], [1.98, 0.18, 9.61], [0.93, 10.49, 7.03], [9.5, 2.36, 3.89], [7.82, 9.64, 0.45], [2.99, 2.42, 5.63], [0.31, 5.83, 5.29], [10.41, 1.05, 7.92], [2.32, 4.37, 4.3], [6.62, 10.03, 5.82], [11.03, 4.19, 3.2], [8.54, 1.15, 0.38], [4.73, 8.04, 9.11], [3.74, 7.16, 7.07], [10.59, 1.79, 1.82], [5.92, 5.12, 0.1], [6.34, 7.4, 6.5], [1.99, 10.35, 2.57], [3.37, 0.3, 7.1], [10.26, 0.56, 5.6]], "Zr": [[6.75, 7.39, 1.93], [6.93, 9.41, 8.57], [10.6, 10.15, 0.7], [4.08, 5.71, 2.55], [2.29, 4.83, 7.32], [5.52, 5.55, 8.46], [9.92, 3.61, 0.07], [0.31, 3.04, 5.74], [0.28, 8.7, 4.66], [2.58, 8.94, 0.14], [0.38, 7.43, 7.75], [4.8, 2.64, 0.97]]}}, "density": {"method": "The volume that VASP's r²SCAN gave after the learned potential's quench.", "known_error": "Against 31 measured amorphous metals it was 3% high on average, and its root-mean-square error in a change was 9%.", "g_per_cm3": 7.11}}